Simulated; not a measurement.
{"formula": "C3H4N3ORbS3", "space_group": "P-1", "property": "band gap", "method": {"name": "HSE06, without phonons or spin–orbit coupling, but for the values that name the coupling", "program": "dft", "known_error": "In our tests on 150 semiconductors to which it gave 1 to 4 eV, HSE06 missed the measured gap by 0.3 eV on average, and was up to about 1 eV too narrow in ionic ones."}, "notes": ["Coordinates of k are in the reciprocal axes of the conventional cell."], "values": {"band_gap_eV": 3.12, "gap_type": "direct", "valence_top_at": "zone-boundary point k = (0.5, 0.5, 0.5)", "conduction_bottom_at": "zone-boundary point k = (0.5, 0.5, 0.5)", "least_direct_gap_eV": 3.12, "band_gap_with_spin_orbit_eV": 3.12}, "structure": {"cell": {"a": 7.169, "b": 10.489, "c": 11.592, "alpha": 76.45, "beta": 81.18, "gamma": 89.8}, "sites": [["Rb", "2i", 0.2042, 0.3758, 0.4188], ["Rb", "2i", 0.2426, 0.5739, 0.0521], ["C", "2i", 0.0825, 0.2368, 0.0999], ["C", "2i", 0.1889, 0.0326, 0.0598], ["C", "2i", 0.2258, 0.0204, 0.5231], ["C", "2i", 0.2698, 0.2394, 0.9187], ["C", "2i", 0.3253, 0.8141, 0.4823], ["C", "2i", 0.4055, 0.0209, 0.34], ["O", "2i", 0.0252, 0.604, 0.303], ["O", "2i", 0.4788, 0.4, 0.1836], ["N", "2i", 0.0874, 0.1027, 0.1301], ["N", "2i", 0.1719, 0.305, 0.9931], ["N", "2i", 0.2394, 0.886, 0.5562], ["N", "2i", 0.2787, 0.1053, 0.9533], ["N", "2i", 0.3127, 0.0873, 0.4153], ["N", "2i", 0.4057, 0.8854, 0.3732], ["H", "2i", 0.017, 0.051, 0.2127], ["H", "2i", 0.0628, 0.6951, 0.2923], ["H", "2i", 0.0994, 0.3911, 0.7215], ["H", "2i", 0.1756, 0.8357, 0.6405], ["H", "2i", 0.3538, 0.0553, 0.8955], ["H", "2i", 0.426, 0.5584, 0.7851], ["H", "2i", 0.4767, 0.8349, 0.3146], ["H", "2i", 0.5002, 0.3053, 0.2035], ["S", "2i", 0.0408, 0.6866, 0.8011], ["S", "2i", 0.1032, 0.0946, 0.6236], ["S", "2i", 0.2041, 0.8705, 0.102], ["S", "2i", 0.3309, 0.6501, 0.5237], ["S", "2i", 0.3858, 0.3167, 0.7818], ["S", "2i", 0.4714, 0.9046, 0.7948]], "relaxed_in": "r²SCAN+rVV10", "starting_structure": "a measured one from the Crystallography Open Database"}, "ground_state": {"method": "r²SCAN+rVV10", "program": "dft", "energy_above_hull_meV_per_atom": 77, "band_gap_eV": 2.46, "magnetic_order": "none"}, "notes_on_the_results": {"notes": ["Spin–orbit coupling doesn't change the gap in r²SCAN on this structure, and so is taken not to change HSE06's."]}, "run_times": {"this_property": ["HSE06 single point with band energies (60 atoms, 12 k-points, bands at 6 k-points): 50 s on 32 vCPUs (AMD EPYC).", "r²SCAN single point, 2 runs (60 atoms): 9 s (12 k-points) and 29 s (54 k-points) on 16 vCPUs (AMD EPYC).", "r²SCAN single point with band energies, 3 runs (60 atoms, 12 k-points): from 17 s (bands at 15 k-points) to 41 s (bands at 82 k-points) on 16 vCPUs (AMD EPYC), summing to 88 s.", "r²SCAN+SOC single point with band energies (60 atoms, 12 k-points, with a search for the band edges over many further k-points): 40 s on 16 vCPUs (AMD EPYC).", "Together these used 71 vCPU-minutes.", "Of these, the runs added for a study of the band edges with spin–orbit coupling (methods run: r²SCAN, r²SCAN+SOC) used 44 vCPU-minutes.", "A calculation may also rest on runs that weren't added for it."]}}